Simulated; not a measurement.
{"formula": "Yb2Pd(BO3)2", "space_group": "P-1", "property": "plasma frequency and Fermi velocity", "method": {"name": "r²SCAN", "program": "The DFT code and BoltzTraP2 26.3.1", "known_error": "In our tests on 28 metals, its plasma frequencies missed the measured ones by 13% in the median and were mostly too high, most of all in the magnets Fe and FeSn, at 1.7 and 2.6 times the measured."}, "notes": ["BoltzTraP2 interpolated the bands from 1202 irreducible k-points. The sums over the Fermi surface are at 300 K, without spin–orbit coupling. The plasma frequency is Drude's, unscreened. All electrons are taken to have one mean free path λ, which isn't calculated. Correlations that make electrons heavier are left out.", "These are the figures of the magnetic order that is given, and can change much with that order.", "The remaining notes are on the crystal's structure and ground state.", "r²SCAN binds trivalent Yb too weakly, by about 0.6 eV for each Yb atom beyond its usual error, and divalent YbCl₂ by 0.4, in our tests against measurement. It also puts Yb's filled 4f levels too high, which narrows the gap of a compound of divalent Yb or closes it.", "r²SCAN can give a metal moments that are too large, or that the real one lacks, and can choose the wrong order."], "caution": "Some of these results are doubtful; see the notes after them.", "structure": {"cell": {"a": 4.658, "b": 5.717, "c": 5.943, "alpha": 62.99, "beta": 71.42, "gamma": 67.31}, "sites": [["Yb", "2i", 0.2153, 0.3246, 0.2857], ["Pd", "1a", 0, 0, 0], ["B", "2i", 0.4857, 0.7195, 0.263], ["O", "2i", 0.1766, 0.704, 0.3548], ["O", "2i", 0.3091, 0.4633, 0.8481], ["O", "2i", 0.4335, 0.0924, 0.705]], "relaxed_in": "r²SCAN", "starting_structure": "a calculated one from the Alexandria database"}, "values": {"plasma_frequency_eV": 0.15, "rms_fermi_velocity_1e5_m_per_s": 0.08, "resistivity_times_mean_free_path_1e-16_ohm_m2": 196, "lowest_plasma_frequency_eV": 0.05, "highest_plasma_frequency_eV": 0.25, "resistivity_times_mean_free_path_along_best_axis_1e-16_ohm_m2": 74.3, "resistivity_times_mean_free_path_along_worst_axis_1e-16_ohm_m2": null}, "ground_state": {"method": "r²SCAN", "program": "dft", "energy_above_hull_meV_per_atom": 226, "magnetic_order": "antiferromagnetic", "kind_of_order_is_decided_in_this_method": false}, "notes_on_the_results": {"notes": ["The plasma frequency is 0.25 eV along [1−10], 0.06 at 16° from [11−1] and 0.05 at 7° from [101], with a root mean square of 0.15. On their own k-mesh, these sums have 1.52 states per eV and atom at the Fermi level.", "The resistivity times λ is 74.3 × 10⁻¹⁶ Ω m² along [1−10], 873 at 9° from [11−1] and 1400 at 6° from [101], with a harmonic mean of 196. A product of over 999 isn't given as a value, since it is only rough, and the k-mesh's noise can make it far too low.", "A plasma frequency under 0.2 eV may be mostly the k-mesh's noise.", "The remaining notes are on the crystal's structure and ground state.", "The magnetic order is undecided, since the lowest states are too close to rank with confidence.", "The ground state's Fermi level lies less than 0.1 eV above a gap of about 0.5 eV, with 2 electrons between them for every 22 atoms, and less than 0.1 eV below a gap of about 0.5 eV, with 2 holes between them for every 22 atoms.", "With an open 4f shell on Yb, the crystal may really have a gap: in our tests r²SCAN left none in NaYbS₂, to which HSE06 gave 2.2 eV."]}, "run_times": {"this_property": ["r²SCAN single point with band energies, 7 runs (22 atoms, 384 k-points, spin-polarised): from 47 s (bands at 162 k-points) to 2.9 min (bands at 320 k-points) on 16 vCPUs, summing to 11 min.", "BoltzTraP2, band interpolation and Boltzmann transport, 3 runs (22 atoms, 4 bands): from 4 s (162 irreducible k-points) to 10 s (1,202 irreducible k-points) on 4 vCPUs (AMD EPYC), summing to 18 s.", "Together these used 2.9 vCPU-hours."]}}